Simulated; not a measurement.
{"formula": "Mo3Pd2N", "space_group": "P4_132", "property": "dilute substitutional solute", "of": {"solute": "O", "on_the_site_of": "N"}, "method": {"name": "r²SCAN supercell, relaxed in a fixed cell and corrected for its strain", "program": "dft", "known_error": "In pure non-magnetic metals, plain r²SCAN missed 22 measured heats of solution by 0.13 eV on average and up to 0.5, 32 changes of volume by 0.6 Å³ and up to 3.8, with transition metals' the worst, and 18 bindings with a vacancy by 0.07 eV and up to 0.2, and all three heats at saturation were 0.3 to 0.7 eV too high; no compound was checked."}, "notes": ["One atom of O took the place of one of N in a supercell of 48 atoms that repeats every 9.6 Å, and the atoms were relaxed in the fixed cell."], "structure": {"cell": {"a": 6.823}, "sites": [["Mo", "12d", 0.125, 0.2019, 0.4519], ["Pd", "8c", 0.0601, 0.0601, 0.0601], ["N", "4a", 0.375, 0.375, 0.375]], "relaxed_in": "r²SCAN", "starting_structure": "a measured one from the Crystallography Open Database"}, "values": {"replaces": "N", "heat_of_solution_from_its_element_eV": -2.18, "chemical_potential_of_the_replaced_atom_for_that_heat_from_its_element_eV": -1.19, "heat_of_solution_at_saturation_eV": 0.98, "change_of_volume_Å3_per_solute_atom": 0.8}, "ground_state": {"method": "r²SCAN", "program": "dft", "energy_above_hull_meV_per_atom": 0, "magnetic_order": "none"}, "notes_on_the_results": {"notes": ["Its heat of solution on N is −2.18 eV, counted from O₂ molecules, so dissolving it gives off heat. That is for the growth of the host that favours the solute most, with a chemical potential, counted from the element at 0 K, of −1.19 eV for N, in equilibrium with elemental Mo and solid MoPd₂ from the Materials Project. At saturation the heat on N is 0.98 eV, with chemical potentials, counted from the elements at 0 K, of −3.16 eV for O and −1.19 eV for N, in equilibrium with elemental Mo, solid MoPd₂ from the Materials Project and solid MoO₂ from the Materials Project. The higher the heat at saturation, the less dissolves there. The other elements' sites weren't calculated, and may be cheaper.", "Relaxing moves the nearest atoms: 6 Mo by 0.05 Å outwards. The O stays on the site, and as nearest neighbours has 6 Mo at 2.19 Å. By the cell's stress and the host's bulk modulus, each atom of O would swell the crystal by 0.8 Å³, or 6% of a mean atom's volume. This state has no moments, and no run started with one on the solute.", "No site between the atoms was calculated. The cell was relaxed again after the O had been pushed 0.3 Å off its place, so that no symmetry could hold it. That gained no more than 0.02 eV. A lower form may still have been missed. Zero-point motion and the entropy of vibrations are left out."]}, "run_times": {"this_property": ["Choice of a supercell: 2 s on 16 vCPUs (AMD EPYC).", "r²SCAN single point, 5 runs: from 16 s (24 atoms, 432 k-points) to 69 s (48 atoms, 6×6×6 k-mesh) on 16 vCPUs (AMD EPYC), summing to 2.5 min.", "r²SCAN relaxation in a fixed cell, 3 runs (48 atoms, 3×3×3 k-mesh): from 21 s (4 steps) to 83 s (6 steps) on 16 vCPUs (AMD EPYC), summing to 2.1 min.", "Together these used 74 vCPU-minutes.", "Its runs, timed or not, include those on the perfect crystal, but not any shared ones behind its elements' energies and its competing phases."]}}